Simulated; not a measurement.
{"formula": "Cs3AuCl", "space_group": "P2_1/m", "property": "electric field gradients and quadrupole couplings", "method": {"name": "r²SCAN+rVV10", "program": "dft", "known_error": "In our tests on 74 crystals, none a known magnet or with a U, 83 quadrupole couplings lay typically 10% from the measured ones, but small ones can be far off, and in four salts with nearly degenerate d orbitals Fe's Mössbauer splittings were mostly 1.6 to 3 times too large."}, "notes": ["Spin–orbit coupling is left out, which can move the gradients at and beside Au. In our tests it moved some heavy elements' by next to nothing, and Bi's in Bi₂Se₃ by over half.", "The gradients are those of the magnetic state, whose order, uneven filling of the orbitals or slight distortion can give a site a gradient or an asymmetry that the structure's symmetry forbids.", "The remaining notes are on the crystal's structure and ground state.", "r²SCAN+rVV10 can give a metal moments that are too large, or that the real one lacks, and can choose the wrong order."], "caution": "Some of these results are doubtful; see the notes after them.", "values": {"sites": null}, "structure": {"cell": {"a": 8.583, "b": 4.856, "c": 13.306, "beta": 102.98}, "sites": [["Cs", "2e", 0.0194, 0.25, 0.3437], ["Cs", "2e", 0.2624, 0.25, 0.9939], ["Cs", "2e", 0.4672, 0.25, 0.6552], ["Au", "2e", 0.6352, 0.25, 0.1734], ["Cl", "2e", 0.7559, 0.25, 0.5068]], "relaxed_in": "r²SCAN+rVV10", "starting_structure": "a calculated one from the Alexandria database"}, "ground_state": {"method": "r²SCAN+rVV10", "program": "dft", "energy_above_hull_meV_per_atom": 80, "magnetic_order": "ferromagnetic", "kind_of_order_is_decided_in_this_method": false}, "notes_on_the_results": {"notes": ["The gradients are for atoms at rest. Vzz is the tensor's principal value of largest size, in 10²¹ V/m², and η its asymmetry. C_Q is the size of eQVzz/h, for ¹⁹⁷Au, which has spin 3/2 and Q = +547 mb (Stone, IAEA, INDC(NDS)-0833, 2021). A site's number counts its element's sites in the structure's order. None is given as a value, since a gradient at Au didn't settle.", "The gradient at Au didn't settle, since its Vzz of about +4.69 changes by 1.28 on a coarser mesh of k-points.", "Vzz at other sites: Cs1 −5.06, Cs2 −3.59, Cs3 −3.61, Cl −0.30. Vzz at Cs2 and Cl is unsure, since it changes much with the k-points.", "At another element's site that isn't called unsure, a coarser mesh of k-points may change the gradient by up to a quarter, or by 0.04 × 10²¹ V/m² where it is small.", "The remaining notes are on the crystal's structure and ground state.", "The magnetic order is undecided, since a rougher run with opposed spins, which are slight within the atomic spheres, ended near or below parallel spins and wasn't followed up."]}, "run_times": {"this_property": ["r²SCAN+rVV10 single point with electric field gradients (10 atoms, 770 k-points, spin-polarised, 800 eV cutoff): 38 min on 32 vCPUs (Intel Xeon).", "r²SCAN+rVV10 single point with electric field gradients (10 atoms, 336 k-points, spin-polarised, 800 eV cutoff): 18 min on 16 vCPUs (Intel Xeon).", "Together these used 25 vCPU-hours."]}}